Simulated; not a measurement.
{"formula": "Ti2AlB2", "space_group": "Cmmm", "property": "optical response and colour of a metal", "method": {"name": "r²SCAN", "program": "dft", "known_error": "In our tests on 21 metals, its reflectance near 633 nm missed the measured one by 4 percentage points in the median, but by 19 to 28 in copper, TiN and AuAl₂, and in an earlier test by 38 in VN."}, "notes": ["The spectrum is that of independent particles, without local fields or spin–orbit coupling. The free electrons' damping isn't calculated, but taken as 0.1 eV. The transitions between bands are smeared by 0.1 eV, and their lifetimes, which would smooth peaks and dips, are left out.", "A reflectance is a flat surface's at normal incidence, and the colour is that of its mirror reflection in daylight. They and ε are means over polarisations. The film is free-standing and has that mean ε, and the sunlight is AM1.5G. The sphere is far smaller than the wavelength, and a value for a range is a mean over photon energy. The dip is the lowest clear local minimum from 390 to 750 nm, and its place is only rough.", "The lowest plasmon is taken as the first energy at which ε₁ rises through zero with an ε₂ under 2, or under 5 if that zero is sharp. The strongest peak of energy loss can lie far higher. Over 8 eV ε₁ often grazes zero, so the plasmon can be many eV wide, and another zero could have counted. Its energy hasn't been tested against measurement."], "structure": {"cell": {"a": 3.041, "b": 11.283, "c": 3.301}, "sites": [["Ti", "4i", 0, 0.144, 0], ["Al", "2c", 0.5, 0, 0.5], ["B", "4j", 0, 0.2897, 0.5]], "relaxed_in": "r²SCAN", "starting_structure": "a calculated one from the Alexandria database"}, "values": {"unscreened_plasma_energy_of_free_electrons_eV": 3.46, "least_unscreened_plasma_energy_over_polarisations_eV": 2.73, "polarisation_of_plasmon_and_onset": "along a", "lowest_plasmon_eV": 20.4, "interband_onset_eV": null, "reflectance_percent": {"450 nm": 49, "550 nm": 45, "633 nm": 48, "650 nm": 48}, "permittivity_at_633_nm": {"ε1": 4.6, "ε2": 17}, "dip_in_reflectance": {"wavelength_nm": 510, "reflectance_percent": 45}, "interband_ε2": {"0.5 eV": 32, "0.75 eV": 30, "1 eV": 30, "1.25 eV": 26, "1.5 eV": 23, "2 eV": 16, "3 eV": 19, "5 eV": 8.6}, "colour_CIELAB": {"L*": 73, "a*": 3, "b*": -3, "C*": 4}, "sunlight_absorbed_by_an_opaque_piece_percent": 48, "daylight_through_a_10_nm_film_percent": 27, "width_of_hyperbolic_range_eV": 0.0, "absorption_of_a_small_sphere_in_water_um2_per_um3": {"400 to 700 nm": 12, "700 to 1350 nm": 5.3}, "mean_interband_ε2_from_800_to_2500_nm": 28}, "ground_state": {"method": "r²SCAN", "program": "dft", "energy_above_hull_meV_per_atom": 24, "magnetic_order": "none"}, "notes_on_the_results": {"notes": ["The free electrons' plasma energy is 3.46 eV (3.8 along a, 2.7 along b and 3.7 along c). The plasmon is given for light polarised along a, where the crystal conducts best. That polarisation's ε₁ first rises through zero at 0.79 eV, but with an ε₂ of 31 that is too damped to count as a plasmon. The lowest zero that is sharp, or has little loss, is the plasmon at 20.40 eV.", "Up to 8 eV, the mean ε₂ of the transitions between bands has a local peak of 19 at 2.9 eV. For light polarised along a, the ε₂ of the transitions between bands is already over 1 at 0.3 eV, the lowest energy that is looked at, so no onset is given. A clear window, in which it stays under 1 just above the plasmon, is looked for only where the plasmon lies under 5 eV.", "The absorption of a small sphere of it in water has no strong, clear peak between 0.5 and 5 eV, but rises to 50 μm² per μm³ by 5 eV. The sphere's plasmon needs ε₁ near −3.5 and a small ε₂.", "From 6.18 eV to 7.65 eV, ε₁ is negative for one polarisation and positive for another, and that is the widest of several such stretches. But to count as hyperbolic it has to be larger in size than ε₂ in both, and no such range is 0.05 eV wide. Within that stretch it comes nearest at 7.20 eV, where ε is −0.41 + 9.7i along a, 2.2 + 8.7i along b and −2.2 + 8.9i along c."]}, "run_times": {"this_property": ["r²SCAN single point with independent-particle optics (5 atoms, 1,080 k-points, 540-point k-mesh for the optics, 48 bands, k·p interpolation between the k-points): 30 s on 4 vCPUs (AMD EPYC)."]}}